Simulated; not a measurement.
{"formula": "MgIrAsO6", "space_group": "P-31c", "property": "electric field gradients and quadrupole couplings", "method": {"name": "r²SCAN", "program": "dft", "known_error": "These runs use the DFT code's usual PAW data, as the ground state did."}, "notes": ["The gradients are for atoms at rest. Vzz is the tensor's principal value of largest size. A coupling is the size of eQVzz/h, for the isotope's tabulated quadrupole moment Q (Stone, IAEA, INDC(NDS)-0833, 2021).", "Spin–orbit coupling is left out, which can move the gradients at and beside Ir. In our tests it moved some heavy elements' by next to nothing, and Bi's in Bi₂Se₃ by over half.", "The gradients are those of the magnetic state, whose order, uneven filling of the orbitals or slight distortion can give a site a gradient or an asymmetry that the structure's symmetry forbids. Where it makes a site's atoms differ, the largest is given. An NQR line leaves out the hyperfine field of that order, which would split it.", "The gradient at Ir depends on how its open d shell is filled, which spin–orbit coupling, left out here, can change. In our tests on four salts of Fe with nearly degenerate d orbitals, the splittings were mostly 1.6 to 3 times too large.", "The remaining notes are on the crystal's structure and ground state.", "Without a U, r²SCAN can turn an insulating oxide or halide with moments into a metal.", "The magnetic orders were compared without spin–orbit coupling, which is strong on Ir, and can change which is lowest.", "r²SCAN can give a metal moments that are too large, or that the real one lacks, and can choose the wrong order."], "caution": "Some of these results are doubtful; see the notes after them.", "values": {"sites": {"Mg": {"Vzz_1e21_V_per_m2": -0.22, "asymmetry": 0.0, "isotope": "25Mg", "quadrupole_coupling_size_MHz": 1.04, "highest_NQR_line_MHz": 0.313}, "Ir": {"Vzz_1e21_V_per_m2": 6.01, "asymmetry": 0.0, "Vzz_axis": "along c", "isotope": "191Ir", "quadrupole_coupling_size_MHz": 119, "highest_NQR_line_MHz": 59.3}, "As": {"Vzz_1e21_V_per_m2": 2.81, "asymmetry": 0.0, "isotope": "75As", "quadrupole_coupling_size_MHz": 21.2, "highest_NQR_line_MHz": 10.6}, "O": {"Vzz_1e21_V_per_m2": -9.28, "asymmetry": 0.65, "isotope": "17O", "quadrupole_coupling_size_MHz": 5.74, "highest_NQR_line_MHz": 1.61}}}, "structure": {"cell": {"a": 4.971, "c": 8.856}, "sites": [["Mg", "2b", 0, 0, 0], ["Ir", "2c", "1/3", "2/3", 0.25], ["As", "2d", "2/3", "1/3", 0.25], ["O", "12i", 0.0172, 0.3614, 0.6364]], "relaxed_in": "r²SCAN", "starting_structure": "a calculated one from the Alexandria database"}, "ground_state": {"method": "r²SCAN", "program": "dft", "energy_above_hull_meV_per_atom": 69, "magnetic_order": "antiferromagnetic"}, "notes_on_the_results": {"notes": ["By Löwdin's projections in the DFT code, Ir's d orbitals hold 6.79 electrons, and dxy + dx²−y² − (dxz + dyz)/2 − dz² is −0.13, with z along the axis of Vzz. These counts move charge from anions to cations, so they compare only between sites with like neighbours, and to about 0.03 electron. A positive imbalance makes Vzz more positive, but uneven p orbitals, which aren't counted, often outweigh it.", "The gradient at Ir is less sure than the known error says.", "At Mg, As and O, a coarser mesh of k-points may change the gradient by up to a quarter, or by 0.04 × 10²¹ V/m² where it is small.", "The remaining notes are on the crystal's structure and ground state.", "By the formula's charges, its Ir has four 5d electrons, and in an octahedron spin–orbit coupling usually leaves such an ion with no moment (J = 0). So the real crystal may well have no moments on Ir, and no order of them. In our tests K₂OsBr₆ and Ba₂YIrO₆ kept their moments even with the coupling, though both are really non-magnetic (Warzanowski et al., doi:10.1103/PhysRevB.108.125120, 2023; and Hammerath et al., arXiv:1707.06027, 2017)."]}, "run_times": {"this_property": ["r²SCAN single point with electric field gradients (18 atoms, 1,296 k-points, spin-polarised): 94 s on 16 vCPUs (Intel Xeon).", "r²SCAN single point with electric field gradients on a coarser k-mesh as a check (18 atoms, 600 k-points, spin-polarised): 6.7 min on 4 vCPUs (Intel Xeon).", "r²SCAN single point (18 atoms, 320 k-points, spin-polarised): 28 s on 16 vCPUs (AMD EPYC).", "Together these used 59 vCPU-minutes."]}}